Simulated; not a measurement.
{"formula": "Sr8P5Cl", "space_group": "I-4", "property": "refractive index and optical absorption", "method": {"name": "r²SCAN+rVV10 by independent particles, moved to HSE06's gap, without excitons, local fields, phonons or spin–orbit coupling", "program": "dft", "known_error": "In our tests on 54 crystals with direct gaps over 1.2 eV, it missed the refractive index measured below the gap by 3% on average, while Abbe numbers were about a quarter too high, and absorption near the edge was often only half the measured."}, "notes": ["The onsets share the error of HSE06's gap. In our tests on 150 semiconductors to which it gave 1 to 4 eV, HSE06 missed the measured gap by 0.3 eV on average, and was up to about 1 eV too narrow in ionic ones.", "The remaining notes are on the crystal's structure and ground state.", "The gap in r²SCAN+rVV10 is typically 20 to 30% too narrow, by our tests."], "values": {"refractive_index_at_long_wavelengths": 2.62, "electronic_permittivity": 6.86, "refractive_index_at_589_nm": 3.05, "refractive_index_at_589_nm_by_polarisation": {"across c": 3.01, "along c": 3.14}, "birefringence_at_long_wavelengths": 0.05, "birefringence_at_589_nm": 0.135, "abbe_number": null, "onset_of_direct_absorption_at_1_per_μm_eV": 2.29, "onset_above_band_gap_eV": 0.12, "onset_of_direct_absorption_at_10_per_μm_eV": 2.67, "direct_absorption_at_589_nm_per_μm": 0, "efficiency_of_an_ideal_solar_cell_0.5_μm_thick_by_direct_absorption_percent": 16.0}, "structure": {"cell": {"a": 9.237, "c": 9.225}, "sites": [["Sr", "8g", 0.0693, 0.3103, 0.931], ["Sr", "8g", 0.0715, 0.173, 0.3075], ["P", "2a", 0, 0, 0], ["P", "8g", 0.1326, 0.2479, 0.6202], ["Cl", "2c", 0, 0.5, 0.25]], "relaxed_in": "r²SCAN+rVV10", "starting_structure": "a calculated one from the Alexandria database"}, "ground_state": {"method": "r²SCAN+rVV10", "program": "dft", "energy_above_hull_meV_per_atom": 0, "magnetic_order": "none"}, "notes_on_the_results": {"notes": ["Every transition is moved up by 0.34 eV, which makes the least direct gap 2.18 eV, as in HSE06. That is also its band gap.", "The transition across r²SCAN+rVV10's least direct gap, at Γ, is weak: its Kane energy 2|p|²/m is 0.14 eV, as a mean over polarisations (0.21 across c and 0.00 along c). That is summed over the 2 transitions within about 0.03 eV of the lowest. The first transition at that point whose mean Kane energy is 1 eV or more lies 0.10 eV higher.", "Some polarisation reaches 1 per μm at 2.26 eV, and at 2.41 eV all of them do, a spread of 0.15 eV. By axis, it is first reached at 2.41 eV across c and 2.26 eV along c.", "Up to 9 eV, the mean ε₂, smoothed by 0.1 eV, has peaks of 11 at 3.2 eV and 8.2 at 5.5 eV.", "The mean index rises by 0.5664 from 656 to 486 nm, for an Abbe number of 3.6, which doesn't count, since the crystal absorbs at or near those wavelengths.", "Sunlight (AM1.5G) offers 11.1 mA/cm² above the band gap of 2.18 eV, of which a film 500 nm thick on a mirror, with no reflection at its front, absorbs 9.3. With only the radiative loss of a perfect absorber with that gap, a film's efficiency would be 16.0%."]}, "run_times": {"this_property": ["HSE06 single point with band energies (14 atoms, 3×3×3 k-mesh, bands at 4 k-points): 19 s on 16 vCPUs (AMD EPYC).", "r²SCAN+rVV10 single point with independent-particle optics (14 atoms, 45 k-points, 166 bands, k·p interpolation between the k-points): 66 s on 4 vCPUs (Intel Xeon).", "r²SCAN+rVV10 single point with independent-particle optics (14 atoms, 45 k-points, 1 k-point for the optics, 66 empty bands): 41 s on 4 vCPUs (Intel Xeon).", "Together these used 12 vCPU-minutes."]}}